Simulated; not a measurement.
{"formula": "Cu2Te3", "space_group": "C2/m", "property": "plasma frequency and Fermi velocity", "method": {"name": "r²SCAN+rVV10", "program": "The DFT code and BoltzTraP2 26.3.1", "known_error": "In our tests on 28 metals, its plasma frequencies missed the measured ones by 13% in the median and were mostly too high, most of all in the magnets Fe and FeSn, at 1.7 and 2.6 times the measured."}, "notes": ["BoltzTraP2 interpolated the bands from 2009 irreducible k-points. The sums over the Fermi surface are at 300 K, without spin–orbit coupling. The plasma frequency is Drude's, unscreened. All electrons are taken to have one mean free path λ, which isn't calculated. Correlations that make electrons heavier are left out."], "structure": {"cell": {"a": 7.321, "b": 3.924, "c": 16.099, "beta": 97.47}, "sites": [["Cu", "4i", 0.0519, 0, 0.1628], ["Cu", "4i", 0.1384, 0, 0.4696], ["Te", "4i", 0.2279, 0, 0.758], ["Te", "4i", 0.3113, 0, 0.0692], ["Te", "4i", 0.4181, 0, 0.396]], "relaxed_in": "r²SCAN+rVV10", "starting_structure": "a calculated one from the Alexandria database"}, "values": {"plasma_frequency_eV": 4.0, "rms_fermi_velocity_1e5_m_per_s": 6.02, "resistivity_times_mean_free_path_1e-16_ohm_m2": 20.0, "lowest_plasma_frequency_eV": 3.23, "highest_plasma_frequency_eV": 4.38, "resistivity_times_mean_free_path_along_best_axis_1e-16_ohm_m2": 17.3, "resistivity_times_mean_free_path_along_worst_axis_1e-16_ohm_m2": 27.5}, "ground_state": {"method": "r²SCAN+rVV10", "program": "dft", "energy_above_hull_meV_per_atom": 54, "magnetic_order": "none"}, "notes_on_the_results": {"notes": ["The plasma frequency is 4.38 eV at 8° from [101], 4.27 along b and 3.23 at 26° from a, with a root mean square of 4.00. On their own k-mesh, these sums have 0.39 states per eV and atom at the Fermi level.", "The resistivity times λ is 17.3 × 10⁻¹⁶ Ω m² along b, 17.9 at 18° from [101] and 27.5 at 23° from [10−1], with a harmonic mean of 20.0."]}, "run_times": {"this_property": ["r²SCAN+rVV10 single point with band energies, 8 runs (10 atoms, 200 k-points): from 12 s (bands at 112 k-points) to 48 s (bands at 1,004 k-points) on 16 vCPUs (AMD EPYC), summing to 3.8 min.", "BoltzTraP2, band interpolation and Boltzmann transport, 4 runs (10 atoms, 8 bands): from 6 s (112 irreducible k-points) to 27 s (2,009 irreducible k-points) on 4 vCPUs (AMD EPYC), summing to 49 s.", "Together these used 64 vCPU-minutes."]}}